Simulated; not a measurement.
{"formula": "BaPd2Ag3", "space_group": "P6/mmm", "property": "relaxed structure and formation energy", "method": {"name": "r²SCAN", "program": "dft", "known_error": "On alloys and other crystals with few anions or none in our tests, it missed measured formation enthalpies by 0.05 eV per atom and volumes by 1.5% on average. Its competing phases and elements may have used one too. Put on one zero, their energies agreed within 0.13 meV per atom in nine of ten, but about one magnetic run in fifty ended in another state."}, "notes": ["A learned potential took the relaxation's first steps, and DFT finished it. No distortion of lower symmetry was looked for, except any that an order of spins or orbitals brings, so the crystal may be unstable against one.", "The hull is built from a list of measured and predicted phases of these elements, in the same method. Most of those were relaxed by a learned potential and then loosely by DFT, which in a few left the potential's cell as it was.", "In our tests the cohesive energies of 22 transition metals missed by 0.4 eV per atom on average, and a compound carries its elements' errors in proportion.", "The states at the Fermi level are averaged over about 0.1 eV.", "The formation energy is relative to bcc Ba, fcc Pd (ferromagnetic in r²SCAN, unlike the real metal; the moments lower it by about 10 meV per atom) and fcc Ag.", "Our list of phases has no other structure of this formula, so none was compared."], "values": {"formation_energy_eV_per_atom": -0.33, "energy_above_hull_meV_per_atom": 13, "cohesive_energy_eV_per_atom": 3.47, "band_gap_eV": 0.0, "states_at_fermi_level_per_eV_per_atom": 0.28, "unenhanced_sommerfeld_coefficient_mJ_per_K2_per_mol_of_atoms": 0.67, "density_g_per_cm3": 8.87, "volume_Å3_per_atom": 21.02, "magnetic_order": "none", "dimensions_of_bonding": 3, "is_polar": false, "nearest_neighbours_Å": {"Pd–Ag": 2.79, "Ba–Pd": 3.27}, "neighbours": {"Ba": "6 Pd at 3.27 Å and 12 Ag at 3.63 Å", "Pd": "6 Ag at 2.79 Å, 3 Ba at 3.27 Å and 3 Pd at 3.27 Å", "Ag": "4 Pd at 2.79 Å, 4 Ag at 2.84 Å and 4 Ba at 3.63 Å [icosahedron]"}, "lowest_mixture_of_other_formulas": [{"formula": "Ba3Pd5Ag10", "space_group": "Amm2", "share_of_atoms": 0.714, "formation_energy_eV_per_atom": -0.33, "structure_is_from": "our own calculations"}, {"formula": "Ba3Pd7Ag2", "space_group": "R-3m", "share_of_atoms": 0.191, "formation_energy_eV_per_atom": -0.526, "structure_is_from": "Alexandria"}, {"formula": "PdAg3", "space_group": "P4/mmm", "share_of_atoms": 0.095, "formation_energy_eV_per_atom": -0.075, "structure_is_by_analogy": true}], "energy_above_that_mixture_meV_per_atom": 13}, "structure": {"cell": {"a": 5.672, "c": 4.527}, "sites": [["Ba", "1a", 0, 0, 0], ["Pd", "2c", "1/3", "2/3", 0], ["Ag", "3g", 0.5, 0, 0.5]], "relaxed_in": "r²SCAN", "before_relaxation": {"source": "a calculated one from the Open Quantum Materials Database", "space_group": "P6/mmm", "cell": {"a": 5.684, "c": 4.547}, "sites": [["Ba", "1a", 0, 0, 0], ["Pd", "2c", "1/3", "2/3", 0], ["Ag", "3g", 0.5, 0, 0.5]]}}, "notes_on_the_results": {"notes": ["The relaxed crystal is itself among the listed phases, one built by analogy with a form of SrPd₂Ag₃.", "No lower state came from starting with parallel spins."]}, "run_times": {"relaxation_and_ground_state": ["The learned potential PET-MAD, first guess at the structure, which DFT may not use (6 atoms): 13 s on 4 vCPUs (AMD EPYC).", "r²SCAN single point, 5 runs (6 atoms): from 7 s (288 k-points, light settings) to 17 s (891 k-points) on 4 vCPUs (AMD EPYC), summing to 65 s.", "r²SCAN relaxation (6 atoms, 392 k-points, 5 steps): 16 s on 4 vCPUs (AMD EPYC).", "r²SCAN single point with band energies (6 atoms, 441 k-points, bands at 166 k-points): 12 s on 4 vCPUs (AMD EPYC).", "Together these used 7.1 vCPU-minutes."]}}